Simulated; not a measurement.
{"formula": "Ni3Ti(PO4)4", "space_group": "Pm", "property": "electric field gradients and quadrupole couplings", "method": {"name": "r²SCAN+U (U = 2.4 eV on Ni and 1.4 eV on Ti)", "program": "our DFT code", "known_error": "In our tests on 74 crystals, none a known magnet or with a U, 83 quadrupole couplings lay typically 10% from the measured ones, but small ones can be far off, and in four salts with nearly degenerate d orbitals Fe's Mössbauer splittings were mostly 1.6 to 3 times too large."}, "notes": ["The gradients are for atoms at rest. Vzz is the tensor's principal value of largest size. A coupling is the size of eQVzz/h, for the isotope's tabulated quadrupole moment Q (Stone, IAEA, INDC(NDS)-0833, 2021). A site's number counts its element's sites in the structure's order.", "The gradients are those of the magnetic state, whose order, uneven filling of the orbitals or slight distortion can give a site a gradient or an asymmetry that the structure's symmetry forbids. Where it makes a site's atoms differ, the largest is given. An NQR line leaves out the hyperfine field of that order, which would split it.", "The remaining notes are on the crystal's structure and ground state.", "r²SCAN+U can choose the wrong magnetic order, or give one to a crystal that really has none."], "caution": "Some of these results are doubtful; see the notes after them.", "structure": {"cell": {"a": 4.746, "b": 5.712, "c": 9.704, "beta": 90.34}, "sites": [["Ni", "1a", 0, 0, 0], ["Ni", "1a", 0.3793, 0, 0.5023], ["Ni", "1b", 0.5026, 0.5, 0.0493], ["Ti", "1b", 0.8853, 0.5, 0.5486], ["P", "1a", 0.5487, 0, 0.1802], ["P", "1a", 0.8465, 0, 0.6881], ["P", "1b", 0.0456, 0.5, 0.8733], ["P", "1b", 0.3127, 0.5, 0.3624], ["O", "1a", 0.1599, 0, 0.6694], ["O", "1a", 0.2293, 0, 0.1611], ["O", "1a", 0.6024, 0, 0.3339], ["O", "1a", 0.7638, 0, 0.8387], ["O", "1b", 0.0945, 0.5, 0.7161], ["O", "1b", 0.2668, 0.5, 0.2093], ["O", "1b", 0.6242, 0.5, 0.4004], ["O", "1b", 0.7276, 0.5, 0.8893], ["O", "2c", 0.1584, 0.295, 0.4383], ["O", "2c", 0.1999, 0.2905, 0.9419], ["O", "2c", 0.7005, 0.209, 0.1078], ["O", "2c", 0.701, 0.2111, 0.6093]], "relaxed_in": "r²SCAN+U (U = 2.4 eV on Ni and 1.4 eV on Ti)", "starting_structure": "a calculated one from the Alexandria database"}, "values": {"sites": {"Ni1": {"Vzz_1e21_V_per_m2": 1.92, "asymmetry": 0.67, "isotope": "61Ni", "quadrupole_coupling_size_MHz": 7.54, "highest_NQR_line_MHz": 4.04}, "Ni2": {"Vzz_1e21_V_per_m2": -7.56, "asymmetry": 0.04, "isotope": "61Ni", "quadrupole_coupling_size_MHz": 29.6, "highest_NQR_line_MHz": 14.8}, "Ni3": {"Vzz_1e21_V_per_m2": 2.66, "asymmetry": 0.49, "isotope": "61Ni", "quadrupole_coupling_size_MHz": 10.4, "highest_NQR_line_MHz": 5.42}, "Ti": {"Vzz_1e21_V_per_m2": 5.63, "asymmetry": 0.66, "Vzz_axis": "at 81° to its shortest bond (to O)", "isotope": "49Ti", "quadrupole_coupling_size_MHz": 33.6, "highest_NQR_line_MHz": 6.87}, "P1": {"Vzz_1e21_V_per_m2": 1.72, "asymmetry": 0.95}, "P2": {"Vzz_1e21_V_per_m2": -3.24, "asymmetry": 0.86}, "P3": {"Vzz_1e21_V_per_m2": -1.12, "asymmetry": 0.22}, "P4": {"Vzz_1e21_V_per_m2": -3.05, "asymmetry": 0.49}, "O1": {"Vzz_1e21_V_per_m2": 9.35, "asymmetry": 0.4, "isotope": "17O", "quadrupole_coupling_size_MHz": 5.79, "highest_NQR_line_MHz": 1.69}, "O2": {"Vzz_1e21_V_per_m2": 10.0, "asymmetry": 0.99, "isotope": "17O", "quadrupole_coupling_size_MHz": 6.2, "highest_NQR_line_MHz": 1.64}, "O3": {"Vzz_1e21_V_per_m2": -8.6, "asymmetry": 0.84, "isotope": "17O", "quadrupole_coupling_size_MHz": 5.33, "highest_NQR_line_MHz": 1.45}, "O4": {"Vzz_1e21_V_per_m2": 10.1, "asymmetry": 0.67, "isotope": "17O", "quadrupole_coupling_size_MHz": 6.26, "highest_NQR_line_MHz": 1.75}, "O5": {"Vzz_1e21_V_per_m2": 8.59, "asymmetry": 0.37, "isotope": "17O", "quadrupole_coupling_size_MHz": 5.32, "highest_NQR_line_MHz": 1.56}, "O6": {"Vzz_1e21_V_per_m2": 10.4, "asymmetry": 0.44, "isotope": "17O", "quadrupole_coupling_size_MHz": 6.44, "highest_NQR_line_MHz": 1.86}, "O7": {"Vzz_1e21_V_per_m2": 8.78, "asymmetry": 0.24, "isotope": "17O", "quadrupole_coupling_size_MHz": 5.43, "highest_NQR_line_MHz": 1.61}, "O8": {"Vzz_1e21_V_per_m2": 9.67, "asymmetry": 0.86, "isotope": "17O", "quadrupole_coupling_size_MHz": 5.99, "highest_NQR_line_MHz": 1.62}, "O9": {"Vzz_1e21_V_per_m2": -7.31, "asymmetry": 0.89, "isotope": "17O", "quadrupole_coupling_size_MHz": 4.53, "highest_NQR_line_MHz": 1.22}, "O10": {"Vzz_1e21_V_per_m2": -10.3, "asymmetry": 0.54, "isotope": "17O", "quadrupole_coupling_size_MHz": 6.36, "highest_NQR_line_MHz": 1.82}, "O11": {"Vzz_1e21_V_per_m2": -10.5, "asymmetry": 0.52, "isotope": "17O", "quadrupole_coupling_size_MHz": 6.51, "highest_NQR_line_MHz": 1.86}, "O12": {"Vzz_1e21_V_per_m2": 8.12, "asymmetry": 0.68, "isotope": "17O", "quadrupole_coupling_size_MHz": 5.03, "highest_NQR_line_MHz": 1.4}}}, "ground_state": {"method": "r²SCAN+U", "program": "our DFT code", "energy_above_hull_meV_per_atom": 96, "magnetic_order": "ferromagnetic", "kind_of_order_is_decided_in_this_method": false}, "notes_on_the_results": {"notes": ["The gradient at Ni1, Ni2 and Ni3 is less sure than the known error says. In our repeats of gradients over 0.3 × 10²¹ V/m² that passed our other checks, our DFT code's and VASP's sizes differed by over a quarter at 17 of 48 sites of Ni and 12 of 44 of Ir, against 4% of all others.", "At Ni1, Ni2, Ni3, P1, P2, P3, P4, O1, O2, O3, O4, O5, O6, O7, O8, O9, O10, O11 and O12, a coarser mesh of k-points may change the gradient by up to a quarter, or by 0.04 × 10²¹ V/m² where it is small.", "Where the asymmetry is near 1, Vzz's sign and axis say little.", "The remaining notes are on the crystal's structure and ground state.", "The magnetic order is undecided, since the lowest states are too close to rank with confidence.", "The electrons with a U may settle in several states, and this is the lowest that a search found in this cell.", "The ground state's Fermi level lies about 0.6 eV below a gap of about 2.2 eV, with 2 holes between them for every 24 atoms.", "The crystal comes out as a metal with its U, which suits insulators: a U favours moments, and an order of charges or orbitals that would open a gap can be missed."]}, "run_times": {"this_property": ["Our DFT code, r²SCAN+U single point with electric field gradients, 2 runs (24 atoms, spin-polarised): 2.2 min (336 k-points) and 4.6 min (700 k-points) on 16 vCPUs (AMD EPYC)."]}}